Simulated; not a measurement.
{"formula": "Na2Ag2HfSe4", "space_group": "C2/m", "property": "effective masses", "method": {"name": "r²SCAN without spin–orbit coupling or phonons, as the bare bands' conductivity masses, averaged over each edge's carriers at 300 K", "program": "The DFT code and BoltzTraP2 26.3.1", "known_error": "In our tests against HSE06 with spin–orbit coupling, r²SCAN's mean masses were 8% off for the electrons of 12 semiconductors and 13% off for the holes of nine, which were mostly too light."}, "notes": ["A carrier's mass is the harmonic mean over directions.", "The distance to the next band is the least at one k-point, among the states within 0.1 eV of the edge.", "The remaining notes are on the crystal's structure and ground state.", "r²SCAN puts Cu's and Ag's filled d levels too high, so such a compound's gap is typically 0.6 to 1.1 eV too narrow, and can close."], "structure": {"cell": {"a": 15.444, "b": 3.983, "c": 7.71, "beta": 117.86}, "sites": [["Na", "4i", 0.1508, 0, 0.554], ["Ag", "4i", 0.3214, 0, 0.0463], ["Hf", "2a", 0, 0, 0], ["Se", "4i", 0.1987, 0, 0.2128], ["Se", "4i", 0.49, 0, 0.748]], "relaxed_in": "r²SCAN", "starting_structure": "a calculated one from the Alexandria database"}, "values": {"electron_mass_mₑ": 0.53, "electron_masses_by_direction_mₑ": {"along b": 0.22, "at 3° from c": 1.1, "at 3° from the normal to the bc plane": 9.4}, "electron_density_of_states_mass_mₑ": 1.1, "effective_density_of_conduction_states_at_300_K_per_cm3": 3e+19, "conduction_bottom_at": "Γ", "distance_to_the_next_conduction_band_eV": 0.65, "hole_mass_mₑ": 0.55, "hole_masses_by_direction_mₑ": {"along b": 0.23, "along a": 1.2, "normal to the ab plane": 4.4}, "hole_density_of_states_mass_mₑ": 0.95, "effective_density_of_valence_states_at_300_K_per_cm3": 2.3e+19, "valence_top_at": "Γ", "distance_to_the_next_valence_band_eV": 0.37}, "ground_state": {"method": "r²SCAN", "program": "dft", "energy_above_hull_meV_per_atom": 73, "magnetic_order": "none"}, "run_times": {"this_property": ["r²SCAN single point with band energies, 5 runs (9 atoms, 120 k-points): from 7 s to 17 s (both of those: bands at 320 k-points) on 16 vCPUs, summing to 59 s.", "BoltzTraP2, band interpolation and Boltzmann transport (9 atoms, 3 bands, 524 irreducible k-points): 9 s on 4 vCPUs (Intel Xeon).", "Together these used 16 vCPU-minutes."]}}